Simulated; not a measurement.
{"formula": "BaSO4", "space_group": "Pnma", "property": "relaxed structure and ground state", "method": {"name": "rVV10", "program": "VASP 6.6.1", "in_general": "The crystal is relaxed with density functional theory in VASP, a plane-wave PAW code, using rVV10, a nonlocal van der Waals functional, with spin. DFT starts from a learned potential's guess (PET-MAD or PET-OMat) where that lies near the starting structure, and from the starting structure too where the guess goes far. A few collinear magnetic orders are tried wherever a moment survives, and the relaxation keeps the starting symmetry unless such an order lowers it. All this is at 0 K, for perfectly ordered crystals, without zero-point energy, spin–orbit coupling or a Hubbard U. VASP gives the energies, forces and stresses, and our own optimiser moves the atoms and the cell, with the stress corrected for the finite cutoff."}, "structure": {"cell": {"a": 8.924, "b": 5.473, "c": 7.19}, "sites": [["Ba", "4c", 0.184, 0.25, 0.1584], ["S", "4c", 0.0638, 0.25, 0.6904], ["O", "4c", 0.1878, 0.25, 0.5495], ["O", "4c", 0.4125, 0.25, 0.8963], ["O", "8d", 0.0807, 0.0269, 0.8129]], "relaxed_in": "rVV10", "starting_structure": "a measured one from the Crystallography Open Database", "before_relaxation": {"space_group": "Pnma", "cell": {"a": 8.881, "b": 5.454, "c": 7.157}, "sites": [["Ba", "4c", 0.1845, 0.25, 0.1584], ["S", "4c", 0.0625, 0.25, 0.691], ["O", "4c", 0.1824, 0.25, 0.5501], ["O", "4c", 0.412, 0.25, 0.8927], ["O", "8d", 0.0806, 0.0301, 0.8111]]}}, "values": {"volume_Å3_per_atom": 14.63, "density_g_per_cm3": 4.41, "formation_energy_eV_per_atom": -2.348, "band_gap_eV": 5.86, "least_direct_gap_eV": 5.91, "magnetic_order": "none"}, "measured": ["Measured at 293 K: a = 8.881 Å, b = 5.454 Å and c = 7.157 Å (Paulsen et al., Zeitschrift für Kristallographie - New Crystal Structures, 2023; COD 8107510). The relaxed volume is 1.3% larger. In the measured cell, the relaxed fractional coordinates put every atom within 0.05 Å of its measured place."], "notes_on_the_results": {"notes": ["Relaxed BaSO₄: space group Pnma, 24 atoms in the primitive cell, 14.63 Å³ per atom, 4.41 g/cm³", "Neighbours: Ba has 12 O at 2.78 to 3.34 Å. S has 4 O (1 at 1.49, 1 at 1.50 and 2 at 1.51 Å). O1 has 1 S at 1.50 Å and 3 Ba (1 at 2.81 and 2 at 3.07 Å). O2 has 1 S at 1.49 Å and 3 Ba (1 at 2.78 and 2 at 3.34 Å). O3 has 1 S at 1.51 Å and 3 Ba (1 at 2.81, 1 at 2.82 and 1 at 2.92 Å). The shortest Ba–S distance is 3.53 Å.", "Formation energy: −2.348 eV per atom, from bcc Ba (space group Im-3m), orthorhombic S₈ (space group Fddd) and O₂ molecules.", "Magnetism: no moments survive from a start with parallel spins.", "Band gap (rVV10): 5.86 eV, indirect, from a point near k = (0, 0, 0.33) to Γ. At their nearest, the two edges' k-points lie 0.29 Å⁻¹ apart. The least direct gap is 5.91 eV, at Γ. Here k is in the reciprocal axes of the conventional cell."]}, "run_times": {"this_calculation": ["The learned potential PET-MAD, first guess at the structure, which DFT may not use (24 atoms): 11 s on 4 vCPUs (Intel Xeon).", "VASP, rVV10 single point, 2 runs (24 atoms): 90 s (72 k-points) and 1.7 min (18 k-points, spin-polarised, light settings) on 32 vCPUs.", "The learned potential PET-OMat, finite-difference Hessian to precondition DFT's relaxation (24 atoms): 11 s on 4 vCPUs (Intel Xeon).", "VASP, rVV10 relaxation (24 atoms, 18 k-points, 4 steps): 2.9 min on 32 vCPUs (Intel Xeon).", "VASP, rVV10 single point with band energies (24 atoms, 36 k-points, bands at 81 k-points): 3.3 min on 32 vCPUs (AMD EPYC).", "Together these used 5.0 vCPU-hours."]}}